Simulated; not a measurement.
{"formula": "NaTiVS4", "space_group": "Cm", "property": "Bader charges", "method": {"name": "r²SCAN, with Bader's analysis of the density", "program": "our DFT code", "known_error": "In our tests on over 100 crystals, our DFT code's and VASP's mean charges of an element differed by 0.01 e in the median, and by about 0.3 e at most, in perchlorates, where our DFT code's match a calculation with all the electrons."}, "notes": ["Sites are numbered by element in the order of the structure's list, and are given only where an element's atoms differ by 0.05 e or more.", "A Bader charge is not an oxidation state: in a salt it's usually smaller, and in an alloy it also counts how the atoms share the space.", "Our own script averages the atoms' charges, and gives any maximum of the density on a bond between two like atoms of a non-metal or metalloid to those atoms.", "The remaining notes are on the crystal's structure and ground state.", "r²SCAN can choose the wrong magnetic order, or give one to a crystal that really has none."], "caution": "The crystal's structure or ground state is in some doubt; see the notes after the results.", "structure": {"cell": {"a": 13.978, "b": 3.451, "c": 5.938, "beta": 97.57}, "sites": [["Na", "2a", 0, 0, 0], ["Ti", "2a", 0.2491, 0, 0.4098], ["V", "2a", 0.7486, 0, 0.8874], ["S", "2a", 0.1455, 0, 0.6972], ["S", "2a", 0.3476, 0, 0.0881], ["S", "2a", 0.6497, 0, 0.1989], ["S", "2a", 0.8522, 0, 0.5882]], "relaxed_in": "r²SCAN", "starting_structure": "a calculated one from the Materials Project"}, "values": {"mean_charges_e": {"Na": 0.87, "Ti": 1.87, "V": 1.55, "S": -1.07}, "charges_of_unlike_sites_e": {"S1": -1.03, "S2": -1.11, "S3": -1.11, "S4": -1.03}, "mean_basin_volumes_Å3": {"Na": 9.9, "Ti": 8.8, "V": 9.4, "S": 27.9}}, "ground_state": {"method": "r²SCAN", "program": "our DFT code", "energy_above_hull_meV_per_atom": 0, "magnetic_order": "antiferromagnetic"}, "notes_on_the_results": {"notes": ["The remaining notes are on the crystal's structure and ground state.", "Calculated moments can open a gap as narrow as this crystal's in one that is really a metal, as r²SCAN's do in TaSe₂, though a real gap may also be wider."]}, "run_times": {"this_property": ["Our DFT code, r²SCAN single point with Bader charges (14 atoms, 392 k-points, spin-polarised): 87 s on 16 vCPUs (Intel Xeon)."]}}